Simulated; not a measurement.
{"formula": "C16H10O6", "space_group": "P2_1/c", "property": "band gap", "method": {"name": "HSE06, without phonons or spin–orbit coupling, but for the values that name the coupling", "program": "dft", "known_error": "In our tests on crystals of molecules or rare-gas atoms, HSE06's gap was 2 to 4.6 eV narrower than our G₀W₀'s and 3.8 narrower than one measured band gap, though 0.3 above one edge of absorption."}, "notes": ["HSE06's band edges were sought on its k-mesh, at points where the ground state's bands lie at or near their edges, and where its own levels pointed to a narrower gap. So a place that symmetry doesn't fix is usually taken from those bands, and is only rough.", "Coordinates of k are in the reciprocal axes of the conventional cell."], "values": {"band_gap_eV": 4.57, "gap_type": "indirect", "valence_top_at": "near k = (0.46, 0.35, 0.01)", "conduction_bottom_at": "zone-boundary point k = (0.5, 0, 0)", "least_direct_gap_eV": 4.62, "least_direct_gap_at": "zone-boundary point k = (0.5, 0, 0)", "band_gap_with_spin_orbit_eV": 4.57}, "structure": {"cell": {"a": 7.824, "b": 7.948, "c": 10.552, "beta": 111.52}, "sites": [["C", "4e", 0.0122, 0.0435, 0.4383], ["C", "4e", 0.1248, 0.681, 0.1244], ["C", "4e", 0.143, 0.6623, 0.574], ["C", "4e", 0.1898, 0.0397, 0.7759], ["C", "4e", 0.2405, 0.6314, 0.2532], ["C", "4e", 0.2773, 0.5552, 0.659], ["C", "4e", 0.3754, 0.7365, 0.3389], ["C", "4e", 0.3914, 0.6043, 0.7899], ["H", "4e", 0.0559, 0.6245, 0.4722], ["H", "4e", 0.2049, 0.1836, 0.4199], ["H", "4e", 0.2936, 0.0691, 0.1225], ["H", "4e", 0.4626, 0.6955, 0.44], ["H", "4e", 0.4937, 0.5177, 0.8538], ["O", "4e", 0.0405, 0.0879, 0.6695], ["O", "4e", 0.1919, 0.0854, 0.4731], ["O", "4e", 0.2638, 0.1318, 0.8729]], "relaxed_in": "r²SCAN+rVV10", "starting_structure": "a measured one from the Crystallography Open Database"}, "ground_state": {"method": "r²SCAN+rVV10", "program": "dft", "energy_above_hull_meV_per_atom": 217, "band_gap_eV": 3.76, "magnetic_order": "none"}, "notes_on_the_results": {"notes": ["At their nearest, the two edges' k-points lie 0.28 Å⁻¹ apart.", "Spin–orbit coupling doesn't change the gap in r²SCAN on this structure, and so is taken not to change HSE06's.", "The remaining notes are on the crystal's structure and ground state.", "Its volume ends 6% smaller than in the measured structure from which it began. The calculation leaves out thermal and zero-point expansion."]}, "run_times": {"this_property": ["HSE06 single point with band energies (64 atoms, 12 k-points, bands at 8 k-points): 43 s on 16 vCPUs (AMD EPYC).", "r²SCAN single point, 2 runs (64 atoms): 7 s (20 k-points) and 15 s (72 k-points) on 16 vCPUs (AMD EPYC).", "r²SCAN single point with band energies, 3 runs (64 atoms, 20 k-points): from 10 s (bands at 15 k-points) to 33 s (bands at 57 k-points) on 16 vCPUs (AMD EPYC), summing to 58 s.", "r²SCAN+SOC single point with band energies (64 atoms, 20 k-points, with a search for the band edges over many further k-points): 24 s on 16 vCPUs (AMD EPYC).", "Together these used 39 vCPU-minutes.", "Of these, the runs added for a study of the band edges with spin–orbit coupling (methods run: r²SCAN, r²SCAN+SOC) used 28 vCPU-minutes.", "A calculation may also rest on runs that weren't added for it."]}}